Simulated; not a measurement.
{"formula": "NiIrSbO6", "space_group": "P4_2nm", "property": "Mössbauer parameters", "of": {"nucleus": "193Ir"}, "method": {"name": "r²SCAN", "program": "dft", "known_error": "These runs use the DFT code's usual PAW data, as the ground state did."}, "notes": ["Those differ slightly, which adds to the error of any difference between the runs, and can by itself fail a check.", "The hyperfine field rests on the calculated magnetic order, leaves out its orbital and dipolar parts, which can be as large, and isn't given as a value. It has hardly been tested at this nucleus, and may be several times off.", "Spin–orbit coupling is left out, which can move the gradients at and beside Ir and Sb. In our tests it moved some heavy elements' by next to nothing, and Bi's in Bi₂Se₃ by over half.", "The gradients are those of the magnetic state, whose order, uneven filling of the orbitals or slight distortion can give a site a gradient or an asymmetry that the structure's symmetry forbids.", "The gradient at Ir depends on how its open d shell is filled, which spin–orbit coupling, left out here, can change. In our tests on four salts of Fe with nearly degenerate d orbitals, the splittings were mostly 1.6 to 3 times too large.", "The remaining notes are on the crystal's structure and ground state.", "The magnetic orders were compared without spin–orbit coupling, which is strong on Ir, and can change which is lowest.", "r²SCAN+U can choose the wrong magnetic order, or give one to a crystal that really has none."], "caution": "The crystal's structure or ground state is in some doubt; see the notes after the results.", "values": {"sites": {"Ir": {"isomer_shift_mm_per_s": -0.23, "quadrupole_splitting_mm_per_s": 3.6, "Vzz_1e21_V_per_m2": 23.1, "asymmetry": 0.25, "Vzz_axis": "at right angles to c (towards a neighbouring O)", "contact_hyperfine_field_T": null}}}, "structure": {"cell": {"a": 4.574, "c": 9.334}, "sites": [["Ni", "2a", 0, 0, 0], ["Ir", "2a", 0, 0, 0.3356], ["Sb", "2a", 0, 0, 0.6685], ["O", "4c", 0.1909, 0.1909, 0.4981], ["O", "4c", 0.1934, 0.1934, 0.1701], ["O", "4c", 0.2015, 0.2015, 0.8314]], "relaxed_in": "r²SCAN+U (U = 2.4 eV on Ni)", "starting_structure": "a calculated one from the Alexandria database"}, "ground_state": {"method": "r²SCAN+U", "program": "dft", "energy_above_hull_meV_per_atom": 34, "magnetic_order": "antiferromagnetic"}, "notes_on_the_results": {"notes": ["The parameters are for atoms at rest. Velocities are for the γ ray of 73 keV. They are calculated without the U, on the structure and in the magnetic order that r²SCAN+U gave. The splitting has the sign of eQVzz, for the ground level's tabulated quadrupole moment Q of +751 mb (Stone, IAEA, INDC(NDS)-0833, 2021).", "At Ir the calculation gives a contact hyperfine field of size 60.5 T.", "By Löwdin's projections in the DFT code, Ir's d orbitals hold 6.76 electrons, and dxy + dx²−y² − (dxz + dyz)/2 − dz² is +0.42, with z along the axis of Vzz. These counts move charge from anions to cations, so they compare only between sites with like neighbours, and to about 0.03 electron. A positive imbalance makes Vzz more positive, but uneven p orbitals, which aren't counted, often outweigh it.", "The isomer shift is against Ir metal, from the density at the nucleus by a straight line that is fitted to the measured shifts of 7 sites. So few sites make the known error itself unsure, and five of them are complex ions, which we calculated in salts of our own choice.", "The remaining notes are on the crystal's structure and ground state.", "The crystal has moments on Ir, which has no U, and in our tests on such compounds the gap in r²SCAN+U was typically a third of HSE06's.", "We don't give the band gap with spin–orbit coupling, which is in doubt."]}, "run_times": {"this_property": ["r²SCAN single point with electric field gradients (36 atoms, 100 k-points, spin-polarised): 1.7 min on 4 vCPUs (Intel Xeon).", "r²SCAN single point (36 atoms, 32 k-points, spin-polarised): 41 s on 4 vCPUs (AMD EPYC).", "r²SCAN single point (36 atoms, 100 k-points, spin-polarised): 46 s on 16 vCPUs (AMD EPYC).", "r²SCAN single point (36 atoms, 100 k-points, spin-polarised): 50 s on 16 vCPUs (AMD EPYC).", "Together these used 35 vCPU-minutes."]}}